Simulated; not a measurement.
{"property": "adsorption energy", "adsorbate": "BCl3", "adsorbate_name": "boron trichloride", "adsorbate_formula": "BCl3", "surface": "bare CoSi₂(111), ending in a Si–Co–Si trilayer", "series": ["Adsorption of chlorinating gases on bare CoSi₂(111), ending in a Si–Co–Si trilayer, changing the gas", "Adsorption of compounds of B on bare CoSi₂(111), ending in a Si–Co–Si trilayer, changing the ligands", "Adsorption of the compounds MCl3 on bare CoSi₂(111), ending in a Si–Co–Si trilayer, changing the central atom M", "Adsorption of BCl3 on bare silicides and aluminides, changing the compound"], "definition": "The energy of the slab with one adsorbate, less those of the relaxed clean slab and the free adsorbate, so that a negative one means binding. It has no zero-point, thermal or spin–orbit term.", "method": "Plane-wave PAW DFT, with a dipole correction and Gaussian smearing of 0.2 eV, extrapolated to none. r²SCAN+rVV10 relaxed the slabs at a cutoff of 570 eV with a shifted 3×3 mesh. rev-vdW-DF2 and vdW-DF2 each relaxed the lowest structure and its references again, with no search of its own (so a looser form may be lower in it) and with the slab scaled to its own lattice, at 510 eV (570 for vdW-DF2). The free adsorbate is in a box, at Γ with 0.01 eV of smearing. The DFT code's cutoffs are the middle of a smooth edge, and its single points have its search for lower electronic states. The slab's runs have no spin.", "slab": "The slab was cut from the bulk crystal, with 3 Si–Co–Si trilayers. The lowest is held at the bulk's places. Its cell has 54 Si and 27 Co, and one adsorbate on one side, which is 0.91 per nm².", "search": "The learned potential PET-MAD with D3 and another learned potential proposed poses from 208 starts and 48 further moves. DFT took a few steps in 13 trials, and went on to relax 5. The search was for the whole molecule, and didn't look for its reactions, whose products may lie much lower. Starts were put in contact, so a barrier may lie between the gas and a structure here.", "known_errors": "This sort of face wasn't checked against measurements. On others r²SCAN+rVV10 mostly bound small adsorbates too strongly, with mean errors of 23% for atoms, radicals and CO on bare metals, 31% for other molecules there and 41% on bare conducting compounds. Against the RPA on its own structures, on Cu, Ru, Mo and TiN, r²SCAN+rVV10 bound molecules more strongly by 0.42 eV on average (44%, in 38 cases), and atoms and radicals by 0.45 eV (12%, in 17). rev-vdW-DF2 did so by 21% and 13%. In 70 random cases, two searches that were at least as thorough as this one differed by over 0.05 eV in five (by up to 1.2 eV, or about 50%), and in a sixth only one of them found a minimum with the molecule whole. So a lower structure is missed in a few per cent or more. In 25 cases, 1.3 to 2 times the area moved the energy by 0.02 eV on average (1%), and 0.19 at most. On ten metallic faces two more held layers moved CO's and O's energies by 0.06 eV on average (2%), and by 0.13 at most.", "adsorption_energy_eV": {"r²SCAN+rVV10": -0.66, "rev-vdW-DF2": -0.43, "vdW-DF2": null}, "why_null": {"vdW-DF2": "It didn't keep this form in that functional. It is split into BCl2 (bonded to the surface's Co and Si) and Cl (bonded to the surface's Si). Within the adsorbate 1 B–Cl bond opened."}, "agreement": "The 2 functionals agree on the sign. They span 0.23 eV, or 35% of r²SCAN+rVV10's value.", "lower_product_from_another_start": {"about": "So in r²SCAN+rVV10 the whole adsorbate is at best metastable. The barrier to this wasn't calculated and may be high, and other products may lie lower.", "binding": "It is split into BCl2 (bonded to the surface's Co and Si) and Cl (bonded to the surface's Co and Si). Within the adsorbate 1 B–Cl bond opened.", "energy_from_the_same_zero_eV": {"r²SCAN+rVV10": -1.33, "rev-vdW-DF2": -1.05, "vdW-DF2": -0.22}}, "log10_of_the_desorption_rate_per_s": {"about": "Only an estimate, which takes the binding energy for the barrier. Its prefactor of 1e16 per second is assumed, and could be off by two or three powers of ten. Each 0.1 eV of error in the energy is about another, and r²SCAN+rVV10 mostly binds too strongly, so the true rate is probably higher, and may lie outside the range. A reaction may come first.", "150 °C": {"r²SCAN+rVV10": 8, "range_over_the_functionals": [8, 11]}, "300 °C": {"r²SCAN+rVV10": 10, "range_over_the_functionals": [10, 12]}}, "in_r²SCAN+rVV10": {"geometry": {"about": "A bond here is a distance within 0.4 Å of the sum of two covalent radii, or 0.3 Å with H.", "binding": "Its B is bonded to 1 Co of the surface; 3 of its Cl are each bonded to 1 Si of the surface.", "bonds_to_the_surface": {"adsorbate B (which had bonds to 3 Cl) to surface Co": {"ang": [2.01], "bond_index_ICOBI": [0.5]}, "adsorbate Cl (which had bonds to 1 B) to surface Si": {"ang": [2.36, 2.37, 2.37], "bond_index_ICOBI": [0.39, 0.39, 0.39]}}, "height_of_its_lowest_B_over_the_outermost_Si_ang": 1.47, "its_most_changed_bonds_free_and_adsorbed_ang": {"B–Cl": [[1.739, 1.959], [1.739, 1.956], [1.739, 1.953]]}, "angles_free_and_adsorbed_deg": {"at its bonded B": [[120.0, 120.0, 120.0], [102.8, 102.9, 103.0]]}, "largest_move_in_the_slab_but_for_H_ang": {"Si": 0.08}, "shortest_distance_to_its_periodic_images_ang": 8.2}, "parts_of_the_energy_eV": {"straining_the_slab": 0.1, "straining_the_adsorbate": 3.14, "joining_the_two_in_those_shapes": -3.9}, "rVV10's_term_within_the_whole_eV": -0.45, "bader_charges_e": {"net_on_the_adsorbate's_atoms": -0.91, "at_its_closest_bonds_before_and_after": {"adsorbate B (which had bonds to 3 Cl)": [2.12, 1.15], "surface Co": [-1.02, -1.06], "adsorbate Cl (which had bonds to 1 B)": [-0.71, -0.69], "surface Si": [0.41, 0.79]}}, "dipole_of_the_free_adsorbate_debye": 0.0, "work_function_clean_and_covered_eV": [5.33, 4.88], "d_band_centre_of_the_clean_site_from_the_fermi_level_eV": {"Co": -1.28}, "vibrations": {"about": "Harmonic and unscaled. The slab is fixed but for atoms bonded to the adsorbate (unless 6.5 or more times as heavy as their partner), so some modes are partly the slab's. The zero-point change is with all of it fixed. The adsorbed list has only modes with over 12% of their kinetic energy on the adsorbate, so it may lack the Si–Cl stretching against the surface, in which mostly the slab's lighter atom moves. Modes against the surface are rough, and those under 100 cm⁻¹ aren't listed.", "free_per_cm": [956, 953, 471, 455, 254, 254], "adsorbed_per_cm": [562, 502, 498, 329, 300, 262, 244, 243, 200, 200, 131, 130, 128], "change_of_zero_point_energy_on_adsorption_eV": -0.03}, "other_relaxed_structures": [{"binding": "Its B is bonded to 1 Si of the surface; 2 of its Cl are each bonded to 1 Co of the surface.", "closest_bonds": ["adsorbate B (which had bonds to 3 Cl) to surface Si, 2.01 Å", "adsorbate Cl (which had bonds to 1 B) to surface Co, 2.46 Å"], "energy_from_the_same_zero_eV": -0.52}, {"binding": "No atom of it is within bonding distance of the surface, and it has no ordinary hydrogen bond.", "energy_from_the_same_zero_eV": -0.39}], "structure": {"about": "In Å, from the slab's nearest atom, with z along the outward normal.", "cell_ang": [[11.259, 0.0, 0.0], [-5.629, 9.75, 0.0], [0.0, 0.0, 29.0]], "adsorbate": ["B 0.00 0.00 2.01", "Cl 1.54 -0.88 2.85", "Cl 0.00 1.77 2.85", "Cl -1.52 -0.89 2.86"], "nearest_atoms_of_the_slab": ["Co 0.00 0.00 0.00", "Si 1.89 -1.09 0.52", "Si 0.00 2.19 0.52", "Si -1.90 -1.09 0.52", "Si 1.88 1.08 -0.85", "Si -1.87 1.08 -0.85", "Si 0.00 -2.17 -0.85", "Co 3.75 0.00 -0.12", "Co 1.87 3.25 -0.12", "Co 1.88 -3.24 -0.12", "Co -1.87 3.25 -0.12", "Co -1.88 -3.24 -0.12", "Co -3.75 0.00 -0.12"]}}, "as_the_other_functionals_relaxed_it": {"rev-vdW-DF2": {"lattice_longer_by_percent": 0.8, "bond_from_its_B_to_Co_ang": 2.05}}, "orbital_levels_from_the_vacuum_eV": {"about": "An empty level within 1.2 eV of the vacuum is left out.", "r²SCAN+rVV10": {"free_adsorbate": {"highest_filled": -8.0, "lowest_empty": -2.4}}}, "runs_below": "They are those on the slab with its adsorbate, and any that ran out of memory. The references' had like inputs, and are left out with their warnings. The first steps were stopped after six on purpose, which the DFT code can call a failure.", "run_times": ["relaxations with a learned potential, and not DFT (85 atoms): 27 s on one shared H100.", "search for poses with the learned potential PET-MAD-S 1.6.0 and D3 (85 atoms): 821 s on 16 vCPUs (AMD EPYC).", "r²SCAN+rVV10 first steps from several poses in the DFT code, 4 runs (85 atoms): 942 to 1,686 s each on 8 vCPUs (AMD EPYC, Intel Xeon).", "r²SCAN+rVV10 relaxation, 3 runs (85 atoms): 102 to 856 s each on 8 vCPUs (AMD EPYC).", "r²SCAN+rVV10 forces at displaced structures, for vibrations, in the DFT code (85 atoms): 3,767 s on 8 vCPUs (AMD EPYC).", "r²SCAN+rVV10 single point, 4 runs (85 atoms): 496 to 848 s each on 8 vCPUs (AMD EPYC, Intel Xeon).", "rev-vdW-DF2 relaxation, 2 runs (85 atoms): 275 to 1,076 s each on 8 vCPUs (Intel Xeon).", "rev-vdW-DF2 single point, 2 runs (85 atoms): 93 to 184 s each on 8 vCPUs (Intel Xeon).", "vdW-DF2 relaxation, 2 runs (85 atoms): 560 to 625 s each on 8 vCPUs (AMD EPYC).", "vdW-DF2 single point, 2 runs (85 atoms): 81 to 122 s each on 8 vCPUs (AMD EPYC, Intel Xeon)."]}